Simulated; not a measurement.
{"formula": "InSb", "space_group": "F-43m", "property": "a dopant's or impurity's charge states, levels and formation energy", "of": {"defect": "Co on In's site"}, "series": ["Guests on In's site in InSb (F-43m)", "Co on In's site in different crystals"], "results": {"r²SCAN+rVV10": {"method": {"name": "r²SCAN+rVV10 supercell at one k-point, searched from several starting structures in PBEsol, corrected for its size, and set against HSE06's band edges, with the energies of the states that are stable or nearly so from a larger supercell of 128 atoms at four k-points", "program": "VASP 6.6.1 for the supercells and the alignment of the band edges, and our DFT code for the host's permittivities, gap in HSE06 and competing phases, with our own scripts for the search, the relaxations and the size correction", "known_error": "As it's run here, against 45 measured levels of 3d metals on a site (19 in Si or Ge), this method was 0.21 eV off on average, or 17% of the gap (101% at worst), and mostly too high, where guessing mid-gap is 24% off. Any that it didn't find in the gap (8) count as at its edge. That missed our pass mark, since it often mistook the change from one guest to another. As it's run here, 30 levels of 3d metals were 0.19 eV from measured ones on average, or 22% of their mean depth, and mostly too high. Any that it didn't find in the gap (1) count as at its edge. For impurities of all sorts it missed our pass mark in Ge, since it lacked over a fifth of the levels and it often mistook the change from one guest to another: 29 levels were 24% of the gap off on average, and mostly too high. The tests of the method as it's run here weren't blind: the calculation, and our rules for which values count, were refined after results on those cases had been seen, though nothing was fitted to them. With earlier builds and no larger supercell, a blind test passed our mark on 28 levels of Ti to Cu, nearly all in tetrahedral semiconductors, whose depths were 0.18 eV from measured ones on average (21% of the mean depth), though both in gaps of over 3.5 eV were 0.8 eV too high. Formation energies were checked only for 8 interstitial 3d metals in Si, and were 0.43 eV (16%) from measured ones on average, and mostly too low.", "formation_energies": "They are VASP's, all raised by 0.01 eV, which is our DFT code's difference from it on single points at a charge of −1, each with its own elements. That is because VASP's PAW files here are lighter."}, "values": {"host_band_gap_in_HSE06_eV": 0.36, "stable_charges": [0, -1], "further_charges_may_be_stable": true, "transition_levels": [{"charges": "0/-1", "above_valence_band_eV": null, "below_conduction_band_eV": null}], "formation_energy_with_fermi_level_at_valence_band_top_eV": {"0": null, "-1": 1.68, "-2": 2.54}, "formation_energy_with_fermi_level_in_mid_gap_eV": 1.5, "growth_for_these_energies": {"favours_the_defect": "most", "chemical_potentials_from_elements_at_0_K_eV": {"Co": 0.0, "In": -0.2}, "in_equilibrium_with": ["elemental Co", "solid CoSb₃ from the Materials Project"]}, "unpaired_electrons": {"-1": 3}}, "bader_charges": {"method": "Bader's partition of r²SCAN+rVV10's density in our DFT code, on VASP's structures and spins, in units of e. They are usually much smaller than formal charges.", "by_the_cell's_charge": {"−1": {"guest": 0.3, "atom_that_it_replaces": 0.53, "nearest_neighbours": [{"element": "Sb", "count": 4, "mean_charge": -0.48, "in_the_perfect_crystal": -0.53}]}}}, "second_code": {"method": "Our DFT code repeated the stable states in r²SCAN+rVV10 as single points on VASP's structures and spins, with its own PAW files and its own energies of the elements. It then searched each for a lower electronic state, with the spin free and the atoms held. The structures, the band edges, any change in a larger supercell and any hydrogen-like estimate are taken from the first calculation, so those aren't checked.", "formation_energy_from_the_elements_in_mid_gap": {"VASP_eV": 1.69, "dft_eV": 1.7, "difference_as_percent": 0.6}, "search_by_charge": {"−1": "It found no state more than 0.05 eV lower."}}}, "HSE06": {"method": {"name": "HSE06 supercell at one k-point, with the atoms relaxed from where r²SCAN+rVV10 left them after a search in PBEsol, and corrected for its size, with r²SCAN+rVV10's changes of energy in a larger supercell of 128 atoms at four k-points", "program": "Our DFT code, after the semilocal runs in VASP 6.6.1, with our own scripts for the search, the relaxations and the size correction", "known_error": "As it's run here, against 45 measured levels of 3d metals on a site (19 in Si or Ge), this method was 0.18 eV off on average, or 16% of the gap (101% at worst), where guessing mid-gap is 24% off. Any that it didn't find in the gap (7) count as at its edge. That missed our pass mark, since it often mistook the change from one guest to another. As it's run here, 30 levels of 3d metals were 0.18 eV from measured ones on average, or 21% of their mean depth. Any that it didn't find in the gap (5) count as at its edge. For impurities of all sorts it missed our pass mark in Ge, since it lacked over a fifth of the levels and it often mistook the change from one guest to another: 30 levels were 24% of the gap off on average, and mostly too high. The tests of the method as it's run here weren't blind: the calculation, and our rules for which values count, were refined after results on those cases had been seen, though nothing was fitted to them."}, "values": {"host_band_gap_eV": 0.36, "stable_charges": [0, -1], "further_charges_may_be_stable": true, "transition_levels": [{"charges": "0/-1", "above_valence_band_eV": null, "below_conduction_band_eV": null}]}}, "DD-RSH-CAM": {"method": {"name": "DD-RSH-CAM supercell at one k-point, with the atoms relaxed from where r²SCAN+rVV10 left them after a search in PBEsol, and corrected for its size, with r²SCAN+rVV10's changes of energy in a larger supercell of 128 atoms at four k-points", "program": "Our DFT code, after the semilocal runs in VASP 6.6.1, with our own scripts for the search, the relaxations and the size correction", "known_error": "As it's run here, against 42 measured levels of 3d metals on a site (19 in Si or Ge), this method was 0.23 eV off on average, or 19% of the gap (89% at worst), where guessing mid-gap is 24% off. Any that it didn't find in the gap (7) count as at its edge. That missed our pass mark, since it often mistook the change from one guest to another. It gave no value for 3 more. As it's run here, 27 levels of 3d metals were 0.44 eV from measured ones on average, or 51% of their mean depth. We count that as a miss. Any that it didn't find in the gap (7) count as at its edge. It gave no value for 3 more, which may be the harder ones. For impurities of all sorts it missed our pass mark in Ge, since it lacked over a fifth of the levels and it often mistook the change from one guest to another: 30 levels were 23% of the gap off on average, and mostly too high. The tests of the method as it's run here weren't blind: the calculation, and our rules for which values count, were refined after results on those cases had been seen, though nothing was fitted to them."}, "values": {"host_band_gap_eV": 0.44, "stable_charges": [0, -1], "further_charges_may_be_stable": true, "transition_levels": [{"charges": "0/-1", "above_valence_band_eV": null, "below_conduction_band_eV": null}]}}}, "agreement": "The functionals r²SCAN+rVV10, HSE06 and DD-RSH-CAM agree that this defect can turn negative (an acceptor level), and that it is stable at a charge of 0 and −1. A level counts here however deep it is, and needn't dope the crystal. Further charges may be stable in each. No level has a value in two of them. Levels that aren't settled in r²SCAN+rVV10, HSE06 and DD-RSH-CAM are left out of this comparison, and may differ more. These results aren't independent: the hybrids start from r²SCAN+rVV10's structures and spins, or from each other's, and try no other charge, and r²SCAN+rVV10 takes HSE06's band edges.", "formation_energy_from_the_elements_in_mid_gap": {"about": "The guest comes from its element at 0 K, and any atom that it replaces returns to its own, so no compound limits their chemical potentials. The Fermi level is in the middle of HSE06's gap, and each method has its own lowest charge there. The elements have r²SCAN's structures and magnetic orders in each method, but for weak moments and moves worth under 0.05 eV, and any change that r²SCAN found in a larger supercell is added in each. Unless it's noted otherwise, the r²SCAN and rev-vdW-DF2 values are VASP's, shifted by our DFT code's difference from it on single points in r²SCAN. The HSE06 value comes from the same code and supercells as its levels, with no dispersion forces. The rev-vdW-DF2 value comes from single points in VASP on r²SCAN's structures and spins, at each charge within 0.5 eV of the lowest in r²SCAN. HSE06's and rev-vdW-DF2's formation energies haven't been checked against measurements.", "r²SCAN+rVV10": {"program": "VASP, shifted towards our DFT code", "charge": -1, "energy_eV": 1.7}, "HSE06": {"no_value": "It isn't settled in this method."}, "rev-vdW-DF2": {"program": "VASP, shifted towards our DFT code", "charge": -1, "energy_eV": 1.6}, "agreement": {"on_the_sign": "they agree", "spread_eV": 0.1, "spread_as_percent_of_the_mean_size": 6}}, "explaining_quantities": {"about": "These are for the first supercell, and the charges that came out stable, except those whose energy is only an estimate. Each functional relaxes from the last one's structure, and stops once it's predicted to gain under 8 meV more (16 in r²SCAN, after its first step), so distances may be a few hundredths of an Å off its own minimum, or still the last one's. One k-point can split bonds that should be equal, by as much as 6% for a soft centre in a narrow gap, and so a splitting of that size doesn't show a real distortion. A guest's move off its site may be false too. Orbitals are Kohn–Sham ones at the supercell's one k-point, which misses the band edges, and count from that functional's own valence-band top with no correction for the cell's charge, so they aren't transition levels. The nearest atoms needn't all be bonded.", "host_band_edges_on_r²SCAN+rVV10's_structure_with_the_mean_potentials_aligned": {"r²SCAN+rVV10": {"valence_band_top_eV": 0.0, "conduction_band_bottom_eV": 0.11}, "HSE06": {"valence_band_top_eV": -0.2, "conduction_band_bottom_eV": 0.16}}, "host_static_permittivity_in_HSE06_principal_values": [16.0, 16.0, 16.0], "r²SCAN+rVV10": {"moments_and_shares": "within VASP's atomic spheres", "nearest_atoms_of_the_replaced_atom_Å": {"Sb": [2.82, 2.82, 2.82, 2.82]}, "by_charge": {"-1": {"nearest_atoms_Å": {"Sb": [2.56, 2.56, 2.56, 2.56]}, "guest_off_its_site_Å": 0.1, "largest_move_of_a_host_atom_Å": 0.33, "the_cell's_moment_μB": 3, "moment_on_the_guest_μB": 2.14, "highest_filled_orbital": {"eV": 0.04, "percent_on_the_guest": 8}, "lowest_empty_orbital": {"eV": 0.72, "percent_on_the_guest": 64}}}}, "HSE06": {"moments_and_shares": "Hirshfeld's and Voronoi's, in our DFT code", "nearest_atoms_of_the_replaced_atom_Å": {"Sb": [2.82, 2.82, 2.82, 2.82]}, "by_charge": {"-1": {"is_settled": false, "nearest_atoms_Å": {"Sb": [2.65, 2.65, 2.66, 2.66]}, "guest_off_its_site_Å": 0.07, "largest_move_of_a_host_atom_Å": 0.21, "the_cell's_moment_μB": 3, "moment_on_the_guest_μB": 2.56, "highest_filled_orbital": {"eV": -0.08, "percent_on_the_guest": 2}, "lowest_empty_orbital": {"eV": 1.42, "percent_on_the_guest": 30}}}}, "DD-RSH-CAM": {"moments_and_shares": "Hirshfeld's and Voronoi's, in our DFT code", "nearest_atoms_of_the_replaced_atom_Å": {"Sb": [2.82, 2.82, 2.82, 2.82]}, "by_charge": {"-1": {"is_settled": false, "nearest_atoms_Å": {"Sb": [2.7, 2.7, 2.7, 2.7]}, "guest_off_its_site_Å": 0.07, "largest_move_of_a_host_atom_Å": 0.17, "the_cell's_moment_μB": 3, "moment_on_the_guest_μB": 2.85, "highest_filled_orbital": {"eV": -0.08, "percent_on_the_guest": 2}, "lowest_empty_orbital": {"eV": 1.59, "percent_on_the_guest": 3}}}}}, "structure": {"host": {"relaxed_in": "r²SCAN+rVV10", "relaxed_by": "our DFT code", "cell": {"a": 6.521}, "sites": [["In", "4a", 0, 0, 0], ["Sb", "4c", 0.25, 0.25, 0.25]], "starting_structure": "a measured one from the Crystallography Open Database"}, "defect_in_r²SCAN+rVV10": {"supercell_vectors_Å": [[9.781, 0.0, -9.781], [0.0, 9.781, -9.781], [9.781, 9.781, 0.0]], "the_16_nearest_atoms_from_the_guest_by_charge_Å": {"-1": [["Sb", -1.51, -1.4, 1.52], ["Sb", 1.53, -1.4, -1.5], ["Sb", 1.45, 1.55, 1.44], ["Sb", -1.44, 1.56, -1.44], ["In", 0.06, -3.12, -3.22], ["In", -3.22, -3.12, 0.05], ["In", -0.03, -3.12, 3.24], ["In", 3.24, -3.12, -0.03], ["In", -3.19, 0.17, -3.19], ["In", 3.21, 0.16, 3.2], ["In", -3.22, 0.09, 3.24], ["In", 3.24, 0.09, -3.22], ["In", -3.19, 3.3, -0.02], ["In", -0.02, 3.3, -3.19], ["In", 3.21, 3.29, 0.04], ["In", 0.04, 3.3, 3.21]]}}}, "notes": {"on all the methods": ["Charges from +2 to −4 were calculated, in a supercell of 54 atoms whose images lie 13.8 Å apart. There, at one mean-value k-point, away from Γ, VASP relaxed 39 defect structures with PBEsol, and then, with r²SCAN+rVV10, the best at each charge that the defect held. A relaxation stops, often at its first step in the second functional, once it is predicted to gain under 4 meV more in the first or 8 meV in the second (16 after its first step), and that gain is counted. One that runs out of steps may have up to 50 meV left. The size correction (after Kumagai and Oba) uses a static permittivity of 16.0, from our DFT code's perturbation theory with HSE06. That permittivity may not be converged. Of the structures in PBEsol, 4 began from random distortions, at a charge of −1. Where PBEsol left other forms near the best there, the lowest few were relaxed in r²SCAN+rVV10 too. That stage found no clearly lower state that is counted.", "An electron that might trap itself beside it wasn't sought.", "Only the nearest neighbours are listed, so longer bonds may be left out.", "Every value leaves out spin–orbit coupling.", "The host was relaxed with its symmetry kept. On a coarser k-mesh that both codes took, VASP's gap with the supercell's PAW files differs from our DFT code's in HSE06 by +0.021 eV (+5.8%), and in DD-RSH-CAM by +0.098 eV (+22.5%). The conduction-band bottom is set by our DFT code's gap, so depths below it from VASP's cells would change by as much against VASP's own.", "DD-RSH-CAM's share of exact exchange comes from the electronic permittivity in HSE06, since r²SCAN nearly closes the gap, and wasn't made self-consistent. Fitted to the screening in the random-phase approximation on r²SCAN's bands, its inverse range is 1.12 Å⁻¹.", "Spin–orbit coupling closes the host's gap in r²SCAN, or nearly does, and may invert its bands, so that gap's change may understate how far the edges move.", "The search can still miss a lower structure. In 91 settled defects of a random sample, twelve further random starting structures at each charge that they held lowered the least energy at some Fermi level by over 0.1 eV in 11, in r²SCAN's first supercell. The median of those falls was 0.4 eV (17% of the gap), and the largest 1.9 eV. Counting unstable charges too, 27 of 424 states fell by over 0.1 eV. This record's values include no such further random structures.", "To scale any error here, 0.1 eV is 28% of this crystal's gap in HSE06. The tests and other runs of ours that the methods' notes cite mostly used earlier builds of the programs."], "on r²SCAN+rVV10": ["Aligned by the mean electrostatic potential, HSE06's valence-band top lies 0.20 eV below r²SCAN+rVV10's, and its conduction-band bottom 0.05 eV above r²SCAN+rVV10's, whose gap is 0.11 eV with the supercell's settings. Spin–orbit coupling is left out, and may narrow that gap by up to a few tenths of an eV. Unless it is said below, a deep level stays put while those edges move, so its depth changes by that edge's shift.", "With r²SCAN+rVV10, VASP also relaxed the states that are stable or nearly so in a larger supercell, of 128 atoms whose images lie 18.4 Å apart, and corrected them likewise. That changed their energies by −0.01 eV at −1. In that cell they and the perfect crystal were last relaxed with four k-points in place of one, which by itself changed their energies by up to 0.01 eV. The results include those changes, while the structures are the first cell's. Any other charge takes the change of the nearest one that was repeated. Counting from the valence-band top, the first cell alone gave (0/−1) not settled.", "The level (0/−1) isn't given: a further hole may well be held like the one before it, but this method can't show how deeply. It isn't known whether the defect can turn positive.", "At a charge of −1, with three unpaired electrons and 85% of the atoms' spin on one Co, it has 4 Sb at 2.56 Å, where In had 4 Sb at 2.82 Å.", "Where Co has a partly filled d or f shell, its levels are less sure, since r²SCAN misplaces such a shell. At a charge of +2 a state with two unpaired electrons lay lowest in PBEsol, but had some of its charge in a band. So the one that was kept, with no unpaired electrons, may be an excited state, and that charge more stable than it seems.", "These further numbers aren't settled. A state at a charge of 0 isn't counted, since some of the charge is in a band. If it is counted, then by r²SCAN+rVV10's own states, at +2, +1, 0, −1, −2, −3 and −4, (0/−1) lies 0.12 eV above the valence-band top. A carrier in a wide orbital is counted from its band edge there, and moves with it from r²SCAN to HSE06. The energy of so spread a hole depends on the cell. At its one k-point, the perfect crystal's highest filled level lies 0.11 eV below the valence-band top.", "These numbers aren't settled, and are only for information. With the Fermi level at the valence-band top, the formation energy came out at 2.76 eV at a charge of +2 and 1.66 eV or less at 0. A bound isn't a run's energy, but that of the next charge with a weakly bound carrier added.", "With the Fermi level at the valence-band top, the formation energy is 4.26 eV at a charge of −3 and 6.15 eV at −4. By these runs those charges are never stable, and in a larger cell the defect may not keep them.", "The chemical potentials rest on energies at 0 K in r²SCAN+rVV10, by our DFT code, of the elements, the host and any competing phases, each relaxed within its symmetry and searched for lower magnetic states in small cells. Those phases were picked from lists of known and predicted crystals by earlier calculations and learned potentials' estimates, so one may have been missed. Unmeasured cells that seem to be only the host with a little of the guest weren't counted."], "on HSE06": ["Our DFT code then relaxed the perfect cell and seven of the defect's structures in HSE06, on the same lattice but without dispersion forces. The perfect cell's atoms hardly moved. The valence-band top is the perfect cell's highest level, moved by HSE06's step from its k-point to the true top, and the gap of 0.4 eV is HSE06's by our DFT code. Spin–orbit coupling is left out, and may narrow that gap by up to a few tenths of an eV.", "At each structure's end our DFT code searched for a lower electronic state, with the net spin free. The atoms were held in that search, so it can miss a state that is lower only once they have moved. At a charge of +2 it found a state 1.16 eV lower, with a net moment of 2.0 μB, which isn't counted, since a carrier is in a band or a wide orbital there, which gains too much by exchange with itself in so small a cell. At a charge of −4 it found a state 0.14 eV lower, with a net moment of 2.0 μB, which isn't counted, since a carrier is in a band or a wide orbital there, which gains too much by exchange with itself in so small a cell.", "With r²SCAN+rVV10, VASP also relaxed the states that are stable or nearly so in a larger supercell, of 128 atoms whose images lie 18.4 Å apart, and corrected them likewise. That changed their energies by −0.01 eV at −1. In that cell they and the perfect crystal were last relaxed with four k-points in place of one, which by itself changed their energies by up to 0.01 eV. HSE06 wasn't run in that cell, and its energies at those charges are given the same changes. Any other charge takes the change of the nearest one that was repeated.", "As the Fermi level rises through the gap, the defect's charge goes from 0 to −1. (0/−1) isn't settled: at a charge of 0, a further hole may well be held like the one before it, but this method can't show by how much. It isn't known whether the defect can turn positive.", "Counting from the valence-band top, the study from r²SCAN+rVV10's energies, in the same gap, has (0/−1) not settled.", "At a charge of −1, with three unpaired electrons and 85% of the atoms' spin on one Co, it has 4 Sb at 2.65 Å, where In had 4 Sb at 2.82 Å.", "In HSE06 some of the charge is in a band at a charge of 0 and −3, so those are left out.", "The defect's own relaxation in HSE06 gained 0.05 eV at +2, 0.13 eV at −1, 0.04 eV at −2 and 0.01 eV at −4.", "Where Co has a partly filled d or f shell, its levels are less sure, since its starting structures and spins come from semilocal functionals, and a hybrid too can misplace such a shell.", "These further numbers aren't settled. A state at a charge of 0 isn't counted, since some of the charge is in a band. If it is counted, then by HSE06's own states, at +2, 0, −1, −2, −3 and −4, (0/−1) lies 0.08 eV above the valence-band top. The energy of so spread a hole depends on the cell. At its one k-point, the perfect crystal's highest filled level lies 0.17 eV below the valence-band top, and the hole gains up to 0.07 eV by exchange with itself."], "on DD-RSH-CAM": ["Our DFT code then relaxed the perfect cell and seven of the defect's structures in DD-RSH-CAM, on the same lattice but without dispersion forces. The perfect cell's atoms hardly moved. The valence-band top is the perfect cell's highest level, moved by DD-RSH-CAM's step from its k-point to the true top, and the gap of 0.4 eV is DD-RSH-CAM's by our DFT code. Spin–orbit coupling is left out, and may narrow that gap by up to a few tenths of an eV. DD-RSH-CAM's share of exact exchange falls from 100% at short range to 7% at long range, which is the inverse of the crystal's electronic permittivity, and is half way between at 0.4 Å.", "At each structure's end our DFT code searched for a lower electronic state, with the net spin free. The atoms were held in that search, so it can miss a state that is lower only once they have moved. At a charge of +2 it found a state 3.35 eV lower, with a net moment of 2.0 μB, which isn't counted, since a carrier is in a band or a wide orbital there, which gains too much by exchange with itself in so small a cell. At a charge of −2 it found a state 0.22 eV lower, with a net moment of 2.0 μB, which isn't counted, since a carrier is in a band or a wide orbital there, which gains too much by exchange with itself in so small a cell.", "With r²SCAN+rVV10, VASP also relaxed the states that are stable or nearly so in a larger supercell, of 128 atoms whose images lie 18.4 Å apart, and corrected them likewise. That changed their energies by −0.01 eV at −1. In that cell they and the perfect crystal were last relaxed with four k-points in place of one, which by itself changed their energies by up to 0.01 eV. DD-RSH-CAM wasn't run in that cell, and its energies at those charges are given the same changes. Any other charge takes the change of the nearest one that was repeated.", "As the Fermi level rises through the gap, the defect's charge goes from 0 to −1. (0/−1) isn't settled: at a charge of 0, a further hole may well be held like the one before it, but this method can't show by how much. It isn't known whether the defect can turn positive.", "Counting from the valence-band top, the study from r²SCAN+rVV10's energies, in HSE06's gap of 0.4 eV, has (0/−1) not settled.", "At a charge of −1, with three unpaired electrons and 95% of the atoms' spin on one Co, it has 4 Sb at 2.70 Å, where In had 4 Sb at 2.82 Å.", "In DD-RSH-CAM some of the charge is in a band at a charge of 0, −3 and −4, so those are left out.", "The defect's own relaxation in DD-RSH-CAM gained 0.46 eV at +2, 0.33 eV at −1 and 0.09 eV at −2.", "Where Co has a partly filled d or f shell, its levels are less sure, since its starting structures and spins come from semilocal functionals, and a hybrid too can misplace such a shell.", "These further numbers aren't settled. A state at a charge of 0 isn't counted, since some of the charge is in a band. If it is counted, then by DD-RSH-CAM's own states, at +2, 0, −1, −2, −3 and −4, (0/−1) lies 0.12 eV above the valence-band top. The energy of so spread a hole depends on the cell. At its one k-point, the perfect crystal's highest filled level lies 0.15 eV below the valence-band top, and the hole gains up to 0.11 eV by exchange with itself."]}, "run_times": ["HSE06 single point, with a search for lower states, in our DFT code (54 atoms): 318 s on 8 vCPUs (AMD EPYC).", "HSE06 relaxation, with a search for lower states, in our DFT code, 8 runs (54 atoms): 231 to 4,390 s each on 8 vCPUs (AMD EPYC, Intel Xeon).", "HSE06 band edges of the host in our DFT code (2 atoms): 9 s on 16 vCPUs (Intel Xeon).", "DD-RSH-CAM single point, with a search for lower states, in our DFT code (54 atoms): 512 s on 8 vCPUs (AMD EPYC).", "DD-RSH-CAM relaxation, with a search for lower states, in our DFT code, 8 runs (54 atoms): 279 to 17,332 s each on 8 vCPUs (AMD EPYC, Intel Xeon).", "DD-RSH-CAM band edges of the host in our DFT code (2 atoms): 11 s on 16 vCPUs (Intel Xeon).", "HSE06 single point of a reference in our DFT code, 2 runs (1 to 2 atoms): 20 to 239 s each on 8 vCPUs (AMD EPYC).", "r²SCAN+rVV10 single point, with a search for lower states, in our DFT code, 2 runs (54 atoms): 98 to 122 s each on 8 vCPUs (AMD EPYC).", "r²SCAN+rVV10 single point of a reference in our DFT code, 2 runs (1 to 2 atoms): 5 to 22 s each on 8 vCPUs (AMD EPYC)."]}